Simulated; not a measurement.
{"formula": "CrVO3", "space_group": "P1", "property": "band gap and magnetic moments under pressure", "method": {"name": "r²SCAN+U (U = 1 eV on Cr and 1 eV on V), from cells of slightly less and more volume with the shape and atoms relaxed, at 0 K", "program": "dft", "known_error": "In our tests of r²SCAN on nine mostly stiff crystals without moments, the gap's dE/d ln V was on average 1.0 eV from the measured one and its dE/dP 7 meV per GPa, though a soft crystal's error per GPa can be many times that, and those tests say nothing of a magnet's slopes."}, "notes": ["The remaining notes are on the crystal's structure and ground state.", "In our tests on oxides, the gap in r²SCAN with a U missed measured ones by 0.5 eV on average, and was about as often too wide as too narrow.", "r²SCAN+U can choose the wrong magnetic order, or give one to a crystal that really has none."], "structure": {"cell": {"a": 4.99, "b": 5.422, "c": 7.393, "alpha": 83.19, "beta": 89.89, "gamma": 90.02}, "sites": [["Cr", "1a", 0, 0, 0], ["Cr", "1a", 0.0006, 0.0023, 0.5005], ["Cr", "1a", 0.5001, 0.89, 0.6952], ["Cr", "1a", 0.9984, 0.3944, 0.1951], ["V", "1a", 0.0018, 0.3955, 0.6958], ["V", "1a", 0.4982, 0.8985, 0.1982], ["V", "1a", 0.5004, 0.4969, 0.4956], ["V", "1a", 0.5029, 0.4994, 0.9963], ["O", "1a", 0.1538, 0.0416, 0.7508], ["O", "1a", 0.1547, 0.3469, 0.4407], ["O", "1a", 0.1932, 0.6978, 0.0948], ["O", "1a", 0.3027, 0.1999, 0.0943], ["O", "1a", 0.3477, 0.8553, 0.4447], ["O", "1a", 0.345, 0.5435, 0.7464], ["O", "1a", 0.6519, 0.852, 0.9444], ["O", "1a", 0.6569, 0.5458, 0.2529], ["O", "1a", 0.6957, 0.1925, 0.5983], ["O", "1a", 0.8056, 0.6983, 0.5997], ["O", "1a", 0.8453, 0.3508, 0.9465], ["O", "1a", 0.8523, 0.0474, 0.2507]], "relaxed_in": "r²SCAN+U (U = 1 eV on Cr and 1 eV on V)", "starting_structure": "a calculated one from the Materials Project"}, "values": {"gap_slope_with_pressure_meV_per_GPa": -7.6, "gap_slope_with_log_volume_eV": 1.72, "least_direct_gap_slope_with_log_volume_eV": 1.71, "log_moment_slope_with_log_volume": 0.28, "hydrostatic_bulk_modulus_GPa": 228}, "ground_state": {"method": "r²SCAN+U", "program": "dft", "energy_above_hull_meV_per_atom": 6, "band_gap_eV": 1.13, "magnetic_order": "antiferromagnetic"}, "notes_on_the_results": {"notes": ["With 2% less and more volume (steps of 0.02 in ln V), and the shape and atoms relaxed, in the same magnetic order, the pressure changes by +4.75 and −4.37 GPa, which is a bulk modulus of 228 GPa. Each 1% of volume changes a by 0.33%, b by 0.33% and c by 0.33%, and the angles too.", "The r²SCAN+U gap changes by −35 meV when squeezed and by +34 meV when stretched, so dE/d ln V is 1.72 eV and dE/dP is −7.6 meV per GPa.", "The gap stays direct, so the least direct gap has nearly the same slope.", "The integral of the spin density's size, which is 1.00 μB per atom, changes by −0.57% when squeezed and by +0.56% when stretched, so d ln m/d ln V is 0.28."]}, "run_times": {"this_property": ["r²SCAN+U relaxation in a fixed cell, 11 runs (40 atoms, 112 k-points, spin-polarised): from 4.6 min to 19 min (both of those: 5 steps) on 16 vCPUs, summing to 1.9 h.", "r²SCAN+U single point with band energies, 3 runs (40 atoms, 112 k-points, bands at 76 k-points, spin-polarised): 2.2 to 8.3 min each on 16 vCPUs (Intel Xeon), summing to 16 min.", "Together these used 34 vCPU-hours."]}}